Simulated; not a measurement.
{"formula": "Hf2VAl3", "space_group": "R-3m", "property": "plasma frequency and Fermi velocity", "method": {"name": "r²SCAN", "program": "The DFT code and BoltzTraP2 26.3.1", "known_error": "In our tests on 28 metals, its plasma frequencies missed the measured ones by 13% in the median and were mostly too high, most of all in the magnets Fe and FeSn, at 1.7 and 2.6 times the measured."}, "notes": ["BoltzTraP2 interpolated the bands from 290 irreducible k-points. The sums over the Fermi surface are at 300 K, without spin–orbit coupling. The plasma frequency is Drude's, unscreened. All electrons are taken to have one mean free path λ, which isn't calculated. Correlations that make electrons heavier are left out.", "These are the figures of the magnetic order that is given, and can change much with that order.", "The remaining notes are on the crystal's structure and ground state.", "r²SCAN can give a metal moments that are too large, or that the real one lacks, and can choose the wrong order."], "caution": "Some of these results are doubtful; see the notes after them.", "structure": {"cell": {"a": 5.273, "c": 12.962}, "sites": [["Hf", "6c", 0, 0, 0.3723], ["V", "3a", 0, 0, 0], ["Al", "9d", 0.5, 0, 0.5]], "relaxed_in": "r²SCAN", "starting_structure": "a calculated one, made by putting other elements into a structure from the Materials Project or the Crystallography Open Database and relaxing it with the learned potential PET-OMat"}, "values": {"plasma_frequency_eV": 1.39, "rms_fermi_velocity_1e5_m_per_s": 2.19, "resistivity_times_mean_free_path_1e-16_ohm_m2": 64.5, "lowest_plasma_frequency_eV": 1.21, "highest_plasma_frequency_eV": 1.69, "resistivity_times_mean_free_path_along_best_axis_1e-16_ohm_m2": 47.5, "resistivity_times_mean_free_path_along_worst_axis_1e-16_ohm_m2": 78.6}, "ground_state": {"method": "r²SCAN", "program": "dft", "energy_above_hull_meV_per_atom": 0, "magnetic_order": "antiferromagnetic"}, "notes_on_the_results": {"notes": ["The plasma frequency is 1.21 eV in the ab plane and 1.69 along c, with a root mean square of 1.39. On their own k-mesh, these sums have 0.27 states per eV and atom at the Fermi level.", "The resistivity times λ is 78.6 × 10⁻¹⁶ Ω m² in the ab plane and 47.5 along c, with a harmonic mean of 64.5.", "In this method it has few carriers, whose number rests on a slight overlap of the bands, so these figures are only rough."]}, "run_times": {"this_property": ["r²SCAN single point with band energies, 5 runs (12 atoms, 500 k-points, spin-polarised): from 16 s (bands at 48 k-points) to 43 s (bands at 320 k-points) on 16 vCPUs (AMD EPYC), summing to 2.4 min.", "BoltzTraP2, band interpolation and Boltzmann transport, 3 runs (12 atoms, 12 bands): from 4 s (48 irreducible k-points) to 4 s (290 irreducible k-points) on 4 vCPUs (AMD EPYC), summing to 12 s.", "Together these used 39 vCPU-minutes."]}}